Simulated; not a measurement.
{"material": "Na on CdS(10-10)", "family": "semiconductors under one contact", "design": {"semiconductor": "CdS", "face": "(10-10)", "contact": "Na"}, "name": "Na on CdS(10-10)", "semiconductor": "CdS", "semiconductor_face": "(10-10)", "contact": "Na", "contact_structure": "bcc", "contact_space_group": "Im-3m", "spin": "none, so any magnetic order is left out", "terminating_element": null, "segregated_element": null, "method": "Periodic cells of alternating semiconductor and contact, each with two interfaces and its own orientation of the contact, which takes the strain. The learned potential PET-MAD chose each cell's endings and arrangement. Our DFT code then relaxed all but the semiconductor's middle in r²SCAN (PAW, 480 eV). A barrier joins r²SCAN's Fermi level to the bulk's HSE06 band edges through the electrostatic potential in that middle, with spin–orbit coupling in the valence edge. It and the interface energy are means of the cell's two interfaces. The interface energy is against the bulk semiconductor and the strained contact, whose strain energy is the learned potential's, at the chemical potentials given, which are in the middle of any range that is left free, and against the pure element for any added atoms. That with no reservoir has each cell at the potentials that favour it least, of those that the two crystals allow. A relaxation has settled once its forces are under 0.12 eV/Å and the next step promises under 0.03 eV, or once they are under 0.35 eV/Å and two steps have gained under 0.03 eV.", "check_against_measurements": {"summary": "The calculated electron barriers were compared with 84 published values, for cleanly laid metals and a few silicides on 16 semiconductors, and their difference between two semiconductors under one contact was 0.42 eV off (root mean square), or 0.38 eV without two partly finished cases. Diamond, SiC, GaN and ZnO were then set aside, as their barriers had been 0.6 to 1.2 eV off in separate checks of changing the contact, and on the other eleven it was 0.30 eV off, against 0.58 eV for predicting none, with barriers that were 0.16 eV too low on average, and nearly 0.4 eV on ZnS, ZnTe and CdTe. The difference between two contacts on one III–V crystal was worse than predicting none, and so was that between two nitrides or other such compounds on Si or Ge. On Ge, counting a later comparison, six of the seven contacts that were calculated under 0.35 eV measure 0.49 to 0.60. The ordered alloys, InAs, GaSb, AlSb, AlP, BP, BAs, BeTe, CdSe, the polar faces of CdS, compound contacts on any of these but Si and Ge, hole barriers, interface energies and the effect of changing the face are unchecked.", "properties": {"electron barrier": {"bar": "missed, with an error in a change of 0.42 eV, against a bar of 0.40 and 1.50 for predicting no change, once two partly finished cases are counted", "least_change_taken_as_resolved": "0.45 eV"}}, "failed": {"a barrier's change between two contacts on one III–V crystal": "an error in a change of 0.22 eV, against a bar of 0.40 and 0.17 for predicting no change", "a barrier's change between two nitrides or other such compounds on Si or Ge": "an error in a change of 0.36 eV, against a bar of 0.40 and 0.26 for predicting no change"}}, "notes": ["every interface is clean and at 0 K; the search lets the outer 3 to 4 Å of each crystal mix, which for a reactive metal can take up most or all of the contact, as that may be only 11 Å thick", "the search is short and can miss the lowest arrangement, and the barriers have no image lowering or band bending", "the k-mesh is shifted to leave out the zone's centre, so states at a band's very edge aren't sampled; a negative barrier means that the Fermi level lies in the band, and its size is rough", "VASP supplied the band edges' small steps from the k-mesh to the true extrema, and the spin–orbit shift"], "caution": "Some of these results are doubtful; see the notes after them.", "electron_barrier_eV": -0.44, "hole_barrier_eV": 2.6, "hse06_band_gap_eV": 2.16, "interface_energy_J_per_m2": -2.4, "interface_energy_with_no_reservoir_J_per_m2": -1.84, "values_are": "means over the cells", "cells_without_a_result": 0, "barrier_standard_error_eV": 0.13, "barrier_standard_error_is": "from the difference between a cell's two interfaces", "chemical_potentials_against_the_elements_eV": {"Cd": -0.81, "S": -0.81, "Na": 0.0}, "cells": [{"contact_face": "(110)", "contact_strains_percent": [3.5, -3.7], "area_angstrom2": 113.1, "formula": "Cd51Na45S58", "electron_barrier_eV": -0.35, "hole_barrier_eV": 2.52, "interface_energy_J_per_m2": -2.68, "rough_electron_barriers_at_the_semiconductors_upper_and_lower_faces_from_the_field_in_its_middle_eV": [-0.5, -0.21], "depth_of_the_deepest_atom_whose_bonding_differs_from_the_bulks_angstrom": 4.8, "k_mesh": [4, 2, 1], "largest_force_eV_per_angstrom": 0.129, "relaxation_settled": false, "thickest_mixed_layer_angstrom": 7.0, "contact_atoms": 45, "contact_atoms_over_3.6_angstrom_from_the_semiconductors": 0, "structure_from_the_learned_potential": {"lattice_angstrom": [[0.0, 6.778, 0.0], [-16.681, 0.0, 0.0], [5.728, 0.459, 33.548]], "species": ["Cd", "S", "Cd", "Cd", "Na", "Na", "Na", "Na", "Na", "Na", "Cd", "Na", "S", "Na", "Na", "S", "Na", "Na", "S", "S", "Cd", "S", "S", "S", "S", "Na", "Na", "Na", "Na", "Na", "Na", "Na", "S", "S", "S", "S", "Cd", "Cd", "Cd", "Cd", "Cd", "S", "Cd", "S", "Cd", "S", "Cd", "S", "Cd", "S", "Cd", "S", "Cd", "S", "Cd", "S", "Cd", "S", "Cd", "S", "Cd", "S", "Cd", "S", "Cd", "S", "Cd", "S", "Cd", "S", "Cd", "S", "Cd", "S", "Cd", "S", "Cd", "S", "Cd", "S", "Cd", "S", "Cd", "S", "Cd", "S", "Cd", "S", "Cd", "S", "Cd", "S", "Cd", "S", "Cd", "S", "Cd", "S", "Cd", "S", "Cd", "S", "Cd", "S", "Cd", "Cd", "Cd", "Cd", "S", "S", "S", "S", "Na", "Na", "Na", "Na", "Na", "Na", "Na", "S", "S", "S", "S", "Na", "Na", "S", "S", "Na", "Na", "Na", "Cd", "Na", "S", "Na", "Na", "Na", "Na", "Na", "Cd", "Cd", "Cd", "Cd", "Cd", "S", "S", "Na", "Na", "Na", "Na", "Na", "Na", "Na", "Na", "Na"], "cartesian_positions_angstrom": [[-5.837, 0.948, -15.403], [-14.427, -0.042, -14.667], [-8.547, 6.714, -14.846], [-2.925, -0.294, -15.856], [-6.063, 4.309, -14.734], [-9.037, 3.418, -15.425], [-12.426, 4.486, -14.611], [-0.335, 1.389, -14.405], [-14.116, 1.866, -12.591], [-14.563, 5.338, -12.308], [-3.707, 0.979, -13.317], [-2.075, 5.109, -12.427], [0.114, 3.43, -12.43], [-10.126, 2.413, -12.173], [-6.028, 5.787, -12.373], [-12.372, 3.825, -12.021], [-6.586, 2.274, -12.228], [-10.502, 5.771, -12.404], [-8.264, 4.335, -12.893], [-4.244, 3.591, -12.41], [-16.829, 1.545, -10.86], [-14.665, 0.406, -10.271], [-2.041, 0.119, -10.311], [-10.38, 0.535, -10.2], [-6.185, 0.49, -10.176], [-12.446, 5.406, -9.79], [-16.622, 4.869, -9.82], [-8.314, 5.444, -10.068], [-12.556, 2.196, -9.638], [-4.241, 5.191, -9.831], [-8.264, 1.989, -9.209], [-3.921, 2.06, -9.869], [-14.564, 4.094, -7.951], [-10.41, 4.082, -7.995], [-2.128, 3.986, -8.002], [-6.285, 4.047, -8.0], [-10.402, 6.645, -7.702], [-14.647, 6.653, -7.704], [-6.234, 6.61, -7.685], [-2.045, 6.55, -7.709], [-8.357, 3.487, -6.555], [-8.319, 0.845, -6.622], [-4.2, 3.37, -6.573], [-4.129, 0.778, -6.656], [-16.678, 3.38, -6.606], [-16.707, 0.801, -6.628], [-12.488, 3.42, -6.569], [-12.521, 0.817, -6.667], [-4.17, 0.003, -4.214], [-4.17, 4.226, -4.214], [-16.681, 0.003, -4.214], [-16.681, 4.226, -4.214], [-12.511, 0.003, -4.214], [-12.511, 4.226, -4.214], [-8.341, 0.003, -4.214], [-8.341, 4.226, -4.214], [-6.256, 3.392, -3.01], [-6.256, 0.837, -3.01], [-2.085, 3.392, -3.01], [-2.085, 0.837, -3.01], [-14.596, 3.392, -3.01], [-14.596, 0.837, -3.01], [-10.426, 3.392, -3.01], [-10.426, 0.837, -3.01], [-2.085, 0.003, -0.602], [-2.085, 4.226, -0.602], [-14.596, 0.003, -0.602], [-14.596, 4.226, -0.602], [-10.426, 0.003, -0.602], [-10.426, 4.226, -0.602], [-6.256, 0.003, -0.602], [-6.256, 4.226, -0.602], [-4.17, 3.392, 0.602], [-4.17, 0.837, 0.602], [-16.681, 3.392, 0.602], [-16.681, 0.837, 0.602], [-12.511, 3.392, 0.602], [-12.511, 0.837, 0.602], [-8.341, 3.392, 0.602], [-8.341, 0.837, 0.602], [-16.681, 0.003, 3.01], [-16.681, 4.226, 3.01], [-12.511, 0.003, 3.01], [-12.511, 4.226, 3.01], [-8.341, 0.003, 3.01], [-8.341, 4.226, 3.01], [-4.17, 0.003, 3.01], [-4.17, 4.226, 3.01], [-2.085, 3.392, 4.214], [-2.085, 0.837, 4.214], [-14.596, 3.392, 4.214], [-14.596, 0.837, 4.214], [-10.426, 3.392, 4.214], [-10.426, 0.837, 4.214], [-6.256, 3.392, 4.214], [-6.256, 0.837, 4.214], [-14.571, 0.01, 6.58], [-14.598, 4.183, 6.66], [-10.46, 0.065, 6.556], [-10.474, 4.201, 6.665], [-6.277, -0.028, 6.547], [-6.243, 4.144, 6.669], [-2.043, -0.022, 6.521], [-2.025, 4.134, 6.663], [-16.609, 3.2, 7.8], [-4.132, 3.117, 7.649], [-12.557, 3.205, 7.8], [-8.384, 3.262, 7.764], [-4.139, 0.548, 7.914], [-8.352, 0.658, 7.958], [-12.514, 0.648, 8.027], [0.002, 0.607, 8.019], [-2.073, 5.267, 9.331], [-10.671, 5.389, 9.291], [-14.771, 5.557, 9.803], [-5.962, 5.351, 9.504], [-10.469, 2.225, 10.254], [-2.018, 1.842, 9.719], [-6.201, 1.988, 9.732], [-4.02, 3.573, 10.201], [-0.085, 3.721, 10.36], [-8.308, 3.884, 10.23], [-12.625, 3.876, 10.3], [-14.642, 2.002, 10.104], [-8.446, 6.566, 10.67], [-6.072, 0.253, 11.769], [-10.275, 0.71, 12.533], [-12.448, 5.761, 12.294], [-4.121, 5.3, 12.226], [0.052, 5.355, 12.606], [-10.061, 3.808, 14.095], [-7.753, 2.282, 12.677], [-14.711, 0.52, 12.402], [-7.949, 6.114, 13.475], [-0.303, 2.022, 12.703], [-12.564, 2.296, 12.557], [-4.132, 1.968, 12.528], [-11.328, 0.136, 15.133], [-2.528, 4.401, 14.956], [-11.889, 3.434, 16.198], [-14.169, 4.935, 15.522], [0.02, 3.417, 16.026], [-5.822, 3.672, 15.726], [-2.284, 0.088, 13.562], [-6.981, 1.343, 15.312], [-8.199, 5.93, 16.475], [-6.094, 1.349, 17.998], [-4.933, 6.476, 14.893], [-10.792, 5.258, 18.592], [-8.955, 2.378, 16.84], [-14.158, 3.731, 18.403], [-14.398, 1.664, 14.999], [-2.576, 1.618, 15.836], [-0.243, -0.278, 15.574]]}, "structure_relaxed_in_r2scan": {"lattice_angstrom": [[0.0, 6.778, 0.0], [-16.681, 0.0, 0.0], [6.137, 0.734, 33.646]], "species": ["Cd", "S", "Cd", "Cd", "Na", "Na", "Na", "Na", "Na", "Na", "Cd", "Na", "S", "Na", "Na", "S", "Na", "Na", "S", "S", "Cd", "S", "S", "S", "S", "Na", "Na", "Na", "Na", "Na", "Na", "Na", "S", "S", "S", "S", "Cd", "Cd", "Cd", "Cd", "Cd", "S", "Cd", "S", "Cd", "S", "Cd", "S", "Cd", "S", "Cd", "S", "Cd", "S", "Cd", "S", "Cd", "S", "Cd", "S", "Cd", "S", "Cd", "S", "Cd", "S", "Cd", "S", "Cd", "S", "Cd", "S", "Cd", "S", "Cd", "S", "Cd", "S", "Cd", "S", "Cd", "S", "Cd", "S", "Cd", "S", "Cd", "S", "Cd", "S", "Cd", "S", "Cd", "S", "Cd", "S", "Cd", "S", "Cd", "S", "Cd", "S", "Cd", "S", "Cd", "Cd", "Cd", "Cd", "S", "S", "S", "S", "Na", "Na", "Na", "Na", "Na", "Na", "Na", "S", "S", "S", "S", "Na", "Na", "S", "S", "Na", "Na", "Na", "Cd", "Na", "S", "Na", "Na", "Na", "Na", "Na", "Cd", "Cd", "Cd", "Cd", "Cd", "S", "S", "Na", "Na", "Na", "Na", "Na", "Na", "Na", "Na", "Na"], "cartesian_positions_angstrom": [[-6.127, 0.855, -15.568], [-14.371, -0.138, -14.688], [-8.782, 7.03, -14.88], [-2.086, -1.805, -16.618], [-5.113, 4.277, -15.081], [-8.756, 3.64, -15.13], [-12.484, 4.466, -14.593], [-0.244, 0.728, -15.066], [-14.244, 1.868, -12.716], [-14.628, 5.319, -12.297], [-3.373, 0.332, -15.353], [-2.219, 5.608, -12.645], [-0.053, 3.52, -12.423], [-10.317, 2.202, -12.34], [-6.318, 5.787, -12.575], [-12.489, 3.766, -12.022], [-6.342, 2.255, -12.513], [-10.444, 5.592, -12.341], [-8.343, 3.973, -12.32], [-4.3, 3.976, -12.328], [-16.82, 1.662, -10.823], [-14.716, 0.404, -10.271], [-2.052, 0.256, -10.263], [-10.439, 0.517, -10.182], [-6.213, 0.595, -10.258], [-12.449, 5.389, -9.834], [-16.768, 4.982, -9.878], [-8.275, 5.52, -10.05], [-12.583, 2.19, -9.735], [-4.334, 5.362, -9.998], [-8.318, 2.307, -9.782], [-3.957, 2.195, -10.233], [-14.588, 4.116, -7.965], [-10.437, 4.129, -7.955], [-2.122, 4.081, -7.968], [-6.293, 4.184, -7.979], [-10.394, 6.715, -7.733], [-14.668, 6.676, -7.734], [-6.249, 6.782, -7.801], [-2.088, 6.648, -7.726], [-8.346, 3.472, -6.617], [-8.327, 0.874, -6.598], [-4.231, 3.426, -6.639], [-4.157, 0.837, -6.612], [-16.7, 3.408, -6.643], [-16.713, 0.828, -6.599], [-12.501, 3.423, -6.602], [-12.548, 0.822, -6.643], [-4.17, 0.003, -4.214], [-4.17, 4.226, -4.214], [-16.681, 0.003, -4.214], [-16.681, 4.226, -4.214], [-12.511, 0.003, -4.214], [-12.511, 4.226, -4.214], [-8.341, 0.003, -4.214], [-8.341, 4.226, -4.214], [-6.256, 3.392, -3.01], [-6.256, 0.837, -3.01], [-2.085, 3.392, -3.01], [-2.085, 0.837, -3.01], [-14.596, 3.392, -3.01], [-14.596, 0.837, -3.01], [-10.426, 3.392, -3.01], [-10.426, 0.837, -3.01], [-2.085, 0.003, -0.602], [-2.085, 4.226, -0.602], [-14.596, 0.003, -0.602], [-14.596, 4.226, -0.602], [-10.426, 0.003, -0.602], [-10.426, 4.226, -0.602], [-6.256, 0.003, -0.602], [-6.256, 4.226, -0.602], [-4.17, 3.392, 0.602], [-4.17, 0.837, 0.602], [-16.681, 3.392, 0.602], [-16.681, 0.837, 0.602], [-12.511, 3.392, 0.602], [-12.511, 0.837, 0.602], [-8.341, 3.392, 0.602], [-8.341, 0.837, 0.602], [-16.681, 0.003, 3.01], [-16.681, 4.226, 3.01], [-12.511, 0.003, 3.01], [-12.511, 4.226, 3.01], [-8.341, 0.003, 3.01], [-8.341, 4.226, 3.01], [-4.17, 0.003, 3.01], [-4.17, 4.226, 3.01], [-2.085, 3.392, 4.214], [-2.085, 0.837, 4.214], [-14.596, 3.392, 4.214], [-14.596, 0.837, 4.214], [-10.426, 3.392, 4.214], [-10.426, 0.837, 4.214], [-6.256, 3.392, 4.214], [-6.256, 0.837, 4.214], [-14.607, -0.023, 6.62], [-14.663, 4.157, 6.653], [-10.476, 0.047, 6.605], [-10.554, 4.228, 6.629], [-6.19, -0.017, 6.564], [-6.186, 4.164, 6.649], [-2.021, 0.015, 6.565], [-2.017, 4.162, 6.64], [-16.677, 3.185, 7.914], [-4.067, 3.13, 7.742], [-12.609, 3.269, 7.873], [-8.413, 3.409, 7.7], [-4.106, 0.572, 7.962], [-8.308, 0.821, 7.758], [-12.546, 0.693, 7.988], [0.002, 0.606, 8.061], [-2.031, 5.343, 9.307], [-11.071, 5.747, 9.765], [-14.791, 5.599, 10.015], [-5.957, 5.439, 9.517], [-10.485, 2.42, 10.276], [-2.087, 1.879, 10.53], [-6.264, 2.176, 9.867], [-4.056, 3.698, 10.219], [-0.116, 3.788, 10.401], [-8.363, 4.042, 10.133], [-12.749, 3.826, 10.366], [-14.735, 1.984, 10.204], [-8.445, 6.81, 10.3], [-6.266, 0.272, 11.746], [-10.425, 0.427, 12.073], [-12.608, 5.481, 12.729], [-3.881, 5.687, 11.953], [-0.191, 5.566, 12.602], [-9.956, 4.214, 15.214], [-8.051, 1.848, 13.203], [-14.713, 0.423, 12.41], [-8.52, 5.246, 12.64], [-0.025, 2.274, 12.936], [-12.566, 2.135, 12.639], [-4.572, 2.236, 12.793], [-10.658, 0.568, 14.806], [-3.06, 4.417, 14.95], [-12.181, 2.948, 16.184], [-14.721, 4.177, 15.495], [-0.687, 3.34, 15.955], [-5.558, 4.043, 16.274], [-2.227, 0.612, 13.099], [-6.161, 1.56, 15.453], [-7.804, 6.256, 16.418], [-5.662, 1.466, 18.201], [-5.658, 6.126, 14.156], [-10.023, 5.089, 18.575], [-8.241, 2.546, 16.903], [-13.024, 3.457, 19.902], [-14.504, 0.926, 15.138], [-3.376, 1.325, 15.625], [-0.784, -0.275, 15.605]]}}, {"contact_face": "(100)", "contact_strains_percent": [7.0, -1.2], "area_angstrom2": 113.1, "formula": "Cd49Na41S57", "electron_barrier_eV": -0.41, "hole_barrier_eV": 2.58, "interface_energy_J_per_m2": -2.34, "rough_electron_barriers_at_the_semiconductors_upper_and_lower_faces_from_the_field_in_its_middle_eV": [-0.5, -0.33], "depth_of_the_deepest_atom_whose_bonding_differs_from_the_bulks_angstrom": 4.9, "k_mesh": [4, 2, 1], "largest_force_eV_per_angstrom": 0.04, "relaxation_settled": true, "thickest_mixed_layer_angstrom": 6.4, "contact_atoms": 41, "contact_atoms_over_3.6_angstrom_from_the_semiconductors": 0, "structure_from_the_learned_potential": {"lattice_angstrom": [[8.341, 0.0, 0.0], [0.0, 13.555, 0.0], [-0.033, 4.388, 32.823]], "species": ["S", "S", "Cd", "S", "S", "Cd", "Na", "Cd", "Na", "Cd", "Na", "Na", "Na", "S", "S", "S", "S", "Na", "Na", "Na", "Na", "Na", "Na", "S", "S", "S", "S", "Cd", "Cd", "Cd", "Cd", "Cd", "S", "Cd", "S", "Cd", "S", "Cd", "S", "Cd", "S", "Cd", "S", "Cd", "S", "Cd", "S", "Cd", "S", "Cd", "S", "Cd", "S", "Cd", "S", "Cd", "S", "Cd", "S", "Cd", "S", "Cd", "S", "Cd", "S", "Cd", "S", "Cd", "S", "Cd", "S", "Cd", "S", "Cd", "S", "Cd", "S", "Cd", "S", "Cd", "S", "Cd", "S", "Cd", "S", "Cd", "S", "Cd", "S", "Cd", "S", "Cd", "S", "Cd", "S", "Cd", "Cd", "Cd", "Cd", "S", "S", "S", "S", "Na", "Na", "Na", "Na", "Na", "S", "S", "S", "S", "Cd", "Cd", "Na", "Na", "S", "Na", "S", "Na", "Na", "Na", "Na", "Cd", "S", "S", "Cd", "S", "Na", "Na", "Na", "Na", "Na", "Na", "Cd", "Na", "Na", "Na", "Na", "Na", "Na", "Na", "Na", "Na", "Na", "Na", "Na"], "cartesian_positions_angstrom": [[7.835, 1.15, -14.659], [3.618, -0.362, -14.453], [1.932, 6.747, -14.598], [0.161, 10.828, -12.727], [4.159, 10.124, -11.996], [1.868, 8.786, -12.547], [2.47, 12.266, -12.232], [3.563, 4.553, -13.856], [8.256, 1.237, -12.02], [5.984, 4.122, -12.25], [6.636, 9.177, -11.936], [4.18, 5.257, -9.698], [0.281, 5.777, -11.32], [2.246, 7.235, -10.236], [6.217, 0.344, -10.367], [6.371, 7.068, -10.307], [1.901, 0.446, -10.248], [4.187, 11.991, -9.827], [8.256, 11.99, -10.08], [4.313, 8.828, -9.451], [0.187, 8.673, -9.265], [4.094, 1.96, -9.797], [-0.169, 2.162, -9.238], [6.254, 10.77, -8.0], [2.08, 10.79, -7.979], [6.218, 3.947, -7.942], [2.104, 3.977, -7.977], [6.365, 6.493, -7.776], [6.247, 13.373, -7.822], [2.08, 6.525, -7.733], [2.011, 13.373, -7.767], [4.157, 10.13, -6.544], [4.224, 7.512, -6.692], [4.153, 3.304, -6.542], [4.147, 0.71, -6.683], [-0.007, 10.21, -6.552], [0.032, 7.566, -6.65], [0.008, 3.436, -6.544], [-0.052, 0.799, -6.648], [0.0, 0.003, -4.214], [0.0, 11.004, -4.214], [0.0, 6.781, -4.214], [0.0, 4.226, -4.214], [4.17, 0.003, -4.214], [4.17, 11.004, -4.214], [4.17, 6.781, -4.214], [4.17, 4.226, -4.214], [6.256, 10.169, -3.01], [6.256, 7.615, -3.01], [6.256, 3.392, -3.01], [6.256, 0.837, -3.01], [2.085, 10.169, -3.01], [2.085, 7.615, -3.01], [2.085, 3.392, -3.01], [2.085, 0.837, -3.01], [2.085, 0.003, -0.602], [2.085, 11.004, -0.602], [2.085, 6.781, -0.602], [2.085, 4.226, -0.602], [6.256, 0.003, -0.602], [6.256, 11.004, -0.602], [6.256, 6.781, -0.602], [6.256, 4.226, -0.602], [0.0, 10.169, 0.602], [0.0, 7.615, 0.602], [0.0, 3.392, 0.602], [0.0, 0.837, 0.602], [4.17, 10.169, 0.602], [4.17, 7.615, 0.602], [4.17, 3.392, 0.602], [4.17, 0.837, 0.602], [4.17, 0.003, 3.01], [4.17, 11.004, 3.01], [4.17, 6.781, 3.01], [4.17, 4.226, 3.01], [0.0, 0.003, 3.01], [0.0, 11.004, 3.01], [0.0, 6.781, 3.01], [0.0, 4.226, 3.01], [2.085, 10.169, 4.214], [2.085, 7.615, 4.214], [2.085, 3.392, 4.214], [2.085, 0.837, 4.214], [6.256, 10.169, 4.214], [6.256, 7.615, 4.214], [6.256, 3.392, 4.214], [6.256, 0.837, 4.214], [6.261, 0.13, 6.578], [6.322, 11.039, 6.641], [6.369, 6.765, 6.528], [6.232, 4.151, 6.685], [2.092, 0.009, 6.549], [2.144, 10.94, 6.686], [2.099, 6.7, 6.556], [2.022, 4.127, 6.643], [4.098, 3.339, 7.79], [4.327, 9.891, 7.675], [-0.027, 3.27, 7.815], [8.328, 9.978, 7.79], [4.239, 7.369, 7.81], [0.048, 7.434, 7.968], [4.165, 0.702, 8.03], [8.366, 0.638, 8.09], [5.962, 5.661, 9.527], [2.244, 12.024, 9.246], [2.388, 8.371, 9.49], [6.153, 12.084, 9.235], [6.017, 2.057, 10.107], [4.196, 10.509, 10.227], [3.981, 3.88, 10.37], [8.108, 3.876, 10.285], [0.07, 10.668, 10.305], [1.776, 4.968, 11.249], [5.04, 8.303, 11.643], [8.006, 7.935, 10.781], [-0.027, -0.277, 10.94], [2.134, 7.362, 11.933], [6.609, 10.901, 12.446], [6.242, 0.547, 12.42], [2.137, 10.116, 12.265], [4.145, 12.523, 12.154], [4.3, 5.641, 12.8], [2.11, 1.888, 9.878], [-0.201, 12.935, 14.394], [1.924, 0.375, 12.574], [4.382, 10.47, 14.088], [0.158, 10.565, 15.973], [1.98, 4.104, 13.789], [5.372, 11.173, 16.7], [6.179, 8.477, 14.736], [3.841, 2.268, 12.646], [2.685, 12.361, 15.015], [0.991, 6.633, 14.229], [-0.057, 2.454, 12.688], [1.666, 1.688, 15.257], [3.675, 1.19, 18.128], [2.941, 9.043, 15.925], [3.756, 4.066, 15.785], [-2.634, 1.015, 15.137], [-0.398, 8.346, 18.091], [-1.293, 4.73, 15.711], [0.89, 3.246, 17.94], [-0.025, 13.58, 17.675], [2.075, 6.229, 18.167], [5.923, 3.264, 19.899], [4.276, 11.554, 20.623], [5.203, 6.212, 18.405]]}, "structure_relaxed_in_r2scan": {"lattice_angstrom": [[8.341, 0.0, 0.0], [0.0, 13.555, 0.0], [0.032, 4.309, 32.796]], "species": ["S", "S", "Cd", "S", "S", "Cd", "Na", "Cd", "Na", "Cd", "Na", "Na", "Na", "S", "S", "S", "S", "Na", "Na", "Na", "Na", "Na", "Na", "S", "S", "S", "S", "Cd", "Cd", "Cd", "Cd", "Cd", "S", "Cd", "S", "Cd", "S", "Cd", "S", "Cd", "S", "Cd", "S", "Cd", "S", "Cd", "S", "Cd", "S", "Cd", "S", "Cd", "S", "Cd", "S", "Cd", "S", "Cd", "S", "Cd", "S", "Cd", "S", "Cd", "S", "Cd", "S", "Cd", "S", "Cd", "S", "Cd", "S", "Cd", "S", "Cd", "S", "Cd", "S", "Cd", "S", "Cd", "S", "Cd", "S", "Cd", "S", "Cd", "S", "Cd", "S", "Cd", "S", "Cd", "S", "Cd", "Cd", "Cd", "Cd", "S", "S", "S", "S", "Na", "Na", "Na", "Na", "Na", "S", "S", "S", "S", "Cd", "Cd", "Na", "Na", "S", "Na", "S", "Na", "Na", "Na", "Na", "Cd", "S", "S", "Cd", "S", "Na", "Na", "Na", "Na", "Na", "Na", "Cd", "Na", "Na", "Na", "Na", "Na", "Na", "Na", "Na", "Na", "Na", "Na", "Na"], "cartesian_positions_angstrom": [[8.081, 1.337, -14.934], [3.687, -0.298, -14.348], [1.849, 6.666, -14.648], [0.066, 10.944, -12.714], [4.134, 10.116, -12.01], [1.783, 8.826, -12.707], [2.438, 12.243, -12.203], [3.857, 4.692, -14.017], [8.064, 1.198, -12.202], [6.101, 4.091, -12.351], [6.625, 9.066, -12.17], [4.235, 5.251, -9.81], [0.327, 5.772, -11.427], [2.251, 7.188, -10.205], [6.165, 0.342, -10.326], [6.384, 7.108, -10.305], [1.823, 0.487, -10.278], [4.182, 11.98, -9.827], [8.208, 12.039, -10.125], [4.306, 8.834, -9.515], [0.173, 8.691, -9.377], [4.042, 1.978, -9.993], [-0.226, 2.272, -9.395], [6.262, 10.784, -7.986], [2.083, 10.818, -7.983], [6.223, 3.979, -7.926], [2.115, 3.967, -7.965], [6.375, 6.536, -7.824], [6.237, 13.392, -7.821], [2.106, 6.525, -7.765], [1.988, 13.422, -7.827], [4.158, 10.119, -6.572], [4.243, 7.52, -6.667], [4.159, 3.295, -6.573], [4.122, 0.702, -6.67], [0.004, 10.187, -6.578], [0.049, 7.568, -6.638], [0.018, 3.424, -6.574], [-0.063, 0.8, -6.632], [0.0, 0.003, -4.214], [0.0, 11.004, -4.214], [0.0, 6.781, -4.214], [0.0, 4.226, -4.214], [4.17, 0.003, -4.214], [4.17, 11.004, -4.214], [4.17, 6.781, -4.214], [4.17, 4.226, -4.214], [6.256, 10.169, -3.01], [6.256, 7.615, -3.01], [6.256, 3.392, -3.01], [6.256, 0.837, -3.01], [2.085, 10.169, -3.01], [2.085, 7.615, -3.01], [2.085, 3.392, -3.01], [2.085, 0.837, -3.01], [2.085, 0.003, -0.602], [2.085, 11.004, -0.602], [2.085, 6.781, -0.602], [2.085, 4.226, -0.602], [6.256, 0.003, -0.602], [6.256, 11.004, -0.602], [6.256, 6.781, -0.602], [6.256, 4.226, -0.602], [0.0, 10.169, 0.602], [0.0, 7.615, 0.602], [0.0, 3.392, 0.602], [0.0, 0.837, 0.602], [4.17, 10.169, 0.602], [4.17, 7.615, 0.602], [4.17, 3.392, 0.602], [4.17, 0.837, 0.602], [4.17, 0.003, 3.01], [4.17, 11.004, 3.01], [4.17, 6.781, 3.01], [4.17, 4.226, 3.01], [0.0, 0.003, 3.01], [0.0, 11.004, 3.01], [0.0, 6.781, 3.01], [0.0, 4.226, 3.01], [2.085, 10.169, 4.214], [2.085, 7.615, 4.214], [2.085, 3.392, 4.214], [2.085, 0.837, 4.214], [6.256, 10.169, 4.214], [6.256, 7.615, 4.214], [6.256, 3.392, 4.214], [6.256, 0.837, 4.214], [6.25, 0.134, 6.621], [6.29, 11.057, 6.628], [6.325, 6.755, 6.558], [6.174, 4.15, 6.679], [2.084, 0.022, 6.583], [2.114, 10.954, 6.676], [2.058, 6.719, 6.6], [1.99, 4.144, 6.624], [4.039, 3.358, 7.846], [4.294, 9.914, 7.703], [-0.061, 3.329, 7.847], [8.298, 10.004, 7.804], [4.198, 7.388, 7.821], [0.001, 7.452, 7.977], [4.151, 0.724, 8.05], [8.363, 0.692, 8.081], [5.85, 5.744, 9.626], [2.238, 12.127, 9.342], [2.285, 8.468, 9.544], [6.081, 12.077, 9.366], [5.955, 2.061, 10.097], [4.126, 10.482, 10.218], [3.916, 3.932, 10.386], [8.034, 3.95, 10.288], [0.046, 10.651, 10.278], [1.716, 5.006, 11.331], [4.888, 8.394, 11.756], [7.906, 7.98, 10.906], [-0.053, -0.29, 10.846], [2.117, 7.403, 11.974], [6.679, 10.889, 12.624], [6.219, 0.441, 12.268], [1.923, 10.148, 12.476], [4.085, 12.432, 12.184], [4.282, 5.645, 12.888], [2.004, 1.983, 9.978], [0.077, 12.921, 14.146], [1.946, 0.442, 12.319], [4.344, 10.41, 14.056], [0.183, 10.467, 15.694], [1.767, 4.145, 13.868], [5.526, 10.967, 16.726], [6.082, 8.324, 14.775], [3.87, 2.293, 12.723], [2.863, 12.369, 15.257], [0.991, 6.764, 14.367], [-0.15, 2.456, 12.662], [1.632, 1.689, 15.265], [3.826, 1.266, 18.025], [2.962, 8.945, 15.854], [3.728, 4.143, 15.817], [-2.437, 0.994, 14.971], [-0.24, 8.398, 17.954], [-0.858, 4.33, 15.552], [1.01, 3.281, 17.985], [0.02, 13.524, 17.51], [2.313, 6.299, 18.595], [5.857, 3.084, 19.982], [4.241, 11.502, 20.568], [5.454, 6.124, 18.02]]}}, {"contact_face": "(110)", "contact_strains_percent": [3.2, -6.9], "area_angstrom2": 84.8, "formula": "Cd36Na33S45", "electron_barrier_eV": -0.35, "hole_barrier_eV": 2.52, "interface_energy_J_per_m2": -2.33, "rough_electron_barriers_at_the_semiconductors_upper_and_lower_faces_from_the_field_in_its_middle_eV": [-0.84, 0.14], "depth_of_the_deepest_atom_whose_bonding_differs_from_the_bulks_angstrom": 3.9, "k_mesh": [4, 2, 1], "largest_force_eV_per_angstrom": 0.081, "relaxation_settled": true, "thickest_mixed_layer_angstrom": 5.2, "contact_atoms": 33, "contact_atoms_over_3.6_angstrom_from_the_semiconductors": 4, "structure_from_the_learned_potential": {"lattice_angstrom": [[0.0, 6.778, 0.0], [-12.511, 0.0, 0.0], [0.295, -3.401, 35.266]], "species": ["S", "S", "S", "S", "S", "Na", "Na", "Cd", "Na", "Na", "Na", "S", "S", "S", "Cd", "Cd", "Cd", "Na", "Na", "S", "Cd", "S", "S", "Cd", "Cd", "Cd", "S", "Cd", "S", "Cd", "S", "Cd", "S", "Cd", "S", "Cd", "S", "Cd", "S", "Cd", "S", "Cd", "S", "Cd", "S", "Cd", "S", "Cd", "S", "Cd", "S", "Cd", "S", "Cd", "S", "Cd", "S", "Cd", "S", "Cd", "S", "Cd", "S", "Cd", "S", "Cd", "S", "Cd", "S", "Cd", "S", "Cd", "S", "Cd", "Cd", "Cd", "S", "S", "S", "Na", "S", "Na", "Na", "S", "Na", "S", "Cd", "Na", "Cd", "S", "S", "S", "S", "Na", "Na", "Na", "Na", "Na", "Na", "Na", "Na", "Na", "Na", "Na", "Na", "Na", "Na", "Na", "Na", "Na", "Na", "Na", "Na", "Na"], "cartesian_positions_angstrom": [[-3.467, 6.141, -14.495], [-6.221, 1.836, -13.722], [-7.551, 5.238, -14.26], [-1.272, 2.87, -14.142], [-9.896, 2.024, -14.091], [-3.496, 1.698, -12.988], [-5.503, 6.253, -12.462], [-8.09, 3.377, -12.653], [-2.013, 4.902, -12.569], [-11.951, 1.811, -12.408], [-8.361, 0.402, -12.41], [-4.122, 3.772, -11.242], [-6.256, 0.488, -10.087], [-10.482, 0.558, -10.406], [-6.401, 3.008, -10.276], [-9.348, 2.766, -10.156], [-2.698, 2.245, -9.728], [-8.354, 5.595, -9.615], [-4.207, 5.591, -9.315], [-10.346, 4.136, -8.055], [-1.926, 0.238, -8.029], [-6.258, 4.196, -7.831], [-2.073, 4.38, -7.918], [-10.64, 0.006, -7.95], [-6.312, 0.13, -7.566], [-8.368, 3.382, -6.588], [-8.51, 0.812, -6.629], [-4.107, 3.433, -6.6], [-4.123, 0.857, -6.589], [-12.493, 3.522, -6.697], [-12.5, 0.934, -6.577], [-4.17, 0.003, -4.214], [-4.17, 4.226, -4.214], [-12.511, 0.003, -4.214], [-12.511, 4.226, -4.214], [-8.341, 0.003, -4.214], [-8.341, 4.226, -4.214], [-6.256, 3.392, -3.01], [-6.256, 0.837, -3.01], [-2.085, 3.392, -3.01], [-2.085, 0.837, -3.01], [-10.426, 3.392, -3.01], [-10.426, 0.837, -3.01], [-2.085, 0.003, -0.602], [-2.085, 4.226, -0.602], [-10.426, 0.003, -0.602], [-10.426, 4.226, -0.602], [-6.256, 0.003, -0.602], [-6.256, 4.226, -0.602], [-4.17, 3.392, 0.602], [-4.17, 0.837, 0.602], [-12.511, 3.392, 0.602], [-12.511, 0.837, 0.602], [-8.341, 3.392, 0.602], [-8.341, 0.837, 0.602], [-12.511, 0.003, 3.01], [-12.511, 4.226, 3.01], [-8.341, 0.003, 3.01], [-8.341, 4.226, 3.01], [-4.17, 0.003, 3.01], [-4.17, 4.226, 3.01], [-2.085, 3.392, 4.214], [-2.085, 0.837, 4.214], [-10.426, 3.392, 4.214], [-10.426, 0.837, 4.214], [-6.256, 3.392, 4.214], [-6.256, 0.837, 4.214], [-10.369, -0.063, 6.496], [-10.484, 4.146, 6.694], [-6.325, -0.081, 6.5], [-6.265, 4.113, 6.721], [-2.043, 0.033, 6.585], [-2.1, 4.235, 6.644], [-0.122, 3.283, 7.825], [-4.077, 3.3, 7.812], [-8.415, 3.112, 7.676], [-12.415, 0.744, 7.811], [-8.341, 0.541, 7.976], [-4.222, 0.696, 7.931], [-6.711, 5.402, 9.46], [-12.471, 3.818, 10.365], [-10.499, 1.827, 9.798], [-10.258, 5.393, 9.573], [-4.308, 3.968, 10.299], [-6.341, 1.962, 9.714], [-8.442, 3.557, 10.25], [-4.007, 6.567, 10.305], [-0.584, 6.526, 10.126], [-2.161, 3.104, 11.252], [-2.296, 0.61, 11.982], [-6.148, 6.974, 11.803], [-10.608, 0.134, 12.013], [-2.218, 3.763, 13.827], [-12.833, 5.481, 12.763], [-12.07, 2.263, 12.764], [-8.408, 1.75, 12.306], [-4.121, 5.596, 13.169], [-1.902, 1.317, 15.024], [-8.349, 5.297, 12.317], [-4.625, 2.23, 12.816], [-1.079, 4.936, 16.117], [-11.198, 2.55, 16.757], [-10.325, 6.399, 15.007], [-4.204, 3.65, 16.087], [-4.317, 0.229, 17.5], [-7.864, 3.46, 15.833], [-6.738, 6.928, 15.201], [-1.499, 1.344, 19.265], [-11.437, 5.994, 19.43], [-9.516, 2.911, 20.211], [-4.678, 0.628, 21.204], [-2.091, 4.64, 19.366], [-7.628, -0.469, 19.61], [-5.561, 3.422, 19.658]]}, "structure_relaxed_in_r2scan": {"lattice_angstrom": [[0.0, 6.778, 0.0], [-12.511, 0.0, 0.0], [0.386, -3.545, 35.326]], "species": ["S", "S", "S", "S", "S", "Na", "Na", "Cd", "Na", "Na", "Na", "S", "S", "S", "Cd", "Cd", "Cd", "Na", "Na", "S", "Cd", "S", "S", "Cd", "Cd", "Cd", "S", "Cd", "S", "Cd", "S", "Cd", "S", "Cd", "S", "Cd", "S", "Cd", "S", "Cd", "S", "Cd", "S", "Cd", "S", "Cd", "S", "Cd", "S", "Cd", "S", "Cd", "S", "Cd", "S", "Cd", "S", "Cd", "S", "Cd", "S", "Cd", "S", "Cd", "S", "Cd", "S", "Cd", "S", "Cd", "S", "Cd", "S", "Cd", "Cd", "Cd", "S", "S", "S", "Na", "S", "Na", "Na", "S", "Na", "S", "Cd", "Na", "Cd", "S", "S", "S", "S", "Na", "Na", "Na", "Na", "Na", "Na", "Na", "Na", "Na", "Na", "Na", "Na", "Na", "Na", "Na", "Na", "Na", "Na", "Na", "Na", "Na"], "cartesian_positions_angstrom": [[-3.51, 6.182, -14.521], [-6.213, 1.884, -13.48], [-7.562, 5.283, -14.27], [-1.251, 2.866, -14.254], [-9.906, 2.013, -14.14], [-3.425, 1.72, -13.036], [-5.49, 6.188, -12.48], [-8.249, 3.41, -12.779], [-1.979, 4.905, -12.736], [-11.973, 1.792, -12.5], [-8.439, 0.382, -12.496], [-3.983, 3.799, -11.238], [-6.281, 0.421, -10.065], [-10.472, 0.551, -10.386], [-6.283, 2.83, -10.722], [-9.264, 2.717, -10.17], [-2.664, 2.298, -9.672], [-8.354, 5.56, -9.631], [-4.201, 5.59, -9.327], [-10.331, 4.144, -8.038], [-1.909, 0.238, -8.062], [-6.257, 4.208, -7.86], [-2.064, 4.361, -7.892], [-10.617, -0.003, -7.941], [-6.312, 0.082, -7.545], [-8.326, 3.395, -6.612], [-8.508, 0.824, -6.608], [-4.149, 3.428, -6.621], [-4.123, 0.857, -6.578], [-12.47, 3.498, -6.708], [-12.486, 0.922, -6.564], [-4.17, 0.003, -4.214], [-4.17, 4.226, -4.214], [-12.511, 0.003, -4.214], [-12.511, 4.226, -4.214], [-8.341, 0.003, -4.214], [-8.341, 4.226, -4.214], [-6.256, 3.392, -3.01], [-6.256, 0.837, -3.01], [-2.085, 3.392, -3.01], [-2.085, 0.837, -3.01], [-10.426, 3.392, -3.01], [-10.426, 0.837, -3.01], [-2.085, 0.003, -0.602], [-2.085, 4.226, -0.602], [-10.426, 0.003, -0.602], [-10.426, 4.226, -0.602], [-6.256, 0.003, -0.602], [-6.256, 4.226, -0.602], [-4.17, 3.392, 0.602], [-4.17, 0.837, 0.602], [-12.511, 3.392, 0.602], [-12.511, 0.837, 0.602], [-8.341, 3.392, 0.602], [-8.341, 0.837, 0.602], [-12.511, 0.003, 3.01], [-12.511, 4.226, 3.01], [-8.341, 0.003, 3.01], [-8.341, 4.226, 3.01], [-4.17, 0.003, 3.01], [-4.17, 4.226, 3.01], [-2.085, 3.392, 4.214], [-2.085, 0.837, 4.214], [-10.426, 3.392, 4.214], [-10.426, 0.837, 4.214], [-6.256, 3.392, 4.214], [-6.256, 0.837, 4.214], [-10.358, -0.079, 6.528], [-10.495, 4.132, 6.678], [-6.268, -0.066, 6.548], [-6.275, 4.116, 6.689], [-2.054, 0.04, 6.632], [-2.099, 4.236, 6.609], [-0.139, 3.285, 7.861], [-4.085, 3.296, 7.807], [-8.413, 3.138, 7.725], [-12.402, 0.737, 7.823], [-8.331, 0.556, 7.966], [-4.204, 0.693, 7.974], [-6.735, 5.451, 9.54], [-12.529, 3.826, 10.368], [-10.512, 1.862, 9.889], [-10.281, 5.406, 9.7], [-4.341, 3.959, 10.252], [-6.335, 1.985, 9.795], [-8.45, 3.573, 10.269], [-4.026, 6.532, 10.432], [-0.606, 6.544, 10.166], [-2.226, 3.122, 11.341], [-2.295, 0.631, 12.031], [-6.165, 6.999, 11.832], [-10.618, 0.136, 12.02], [-2.372, 3.843, 13.827], [-12.854, 5.509, 12.866], [-12.083, 2.244, 12.842], [-8.426, 1.794, 12.452], [-4.232, 5.825, 13.504], [-1.892, 1.435, 15.088], [-8.328, 5.301, 12.434], [-4.739, 2.308, 12.949], [-1.104, 4.956, 16.071], [-11.095, 2.538, 16.785], [-10.393, 6.418, 14.989], [-4.279, 3.563, 16.154], [-4.316, 0.098, 17.34], [-7.822, 3.888, 16.147], [-7.052, 7.347, 15.687], [-1.45, 1.226, 19.23], [-11.276, 5.948, 19.344], [-9.323, 2.853, 19.901], [-4.636, 0.479, 20.995], [-1.952, 4.454, 19.306], [-7.602, -0.539, 19.506], [-5.502, 3.456, 19.713]]}}, {"contact_face": "(211)", "contact_strains_percent": [1.6, -4.5], "area_angstrom2": 84.8, "formula": "Cd33Na30S42", "electron_barrier_eV": -0.64, "hole_barrier_eV": 2.8, "interface_energy_J_per_m2": -2.25, "depth_of_the_deepest_atom_whose_bonding_differs_from_the_bulks_angstrom": 4.8, "k_mesh": [4, 2, 1], "largest_force_eV_per_angstrom": 0.068, "relaxation_settled": true, "thickest_mixed_layer_angstrom": 3.1, "contact_atoms": 30, "contact_atoms_over_3.6_angstrom_from_the_semiconductors": 4, "structure_from_the_learned_potential": {"lattice_angstrom": [[0.0, 6.778, 0.0], [-12.511, 0.0, 0.0], [-2.45, 4.271, 31.595]], "species": ["S", "Na", "Na", "Na", "S", "S", "Cd", "Na", "Cd", "S", "S", "S", "Na", "Na", "Na", "Na", "S", "S", "S", "Cd", "Cd", "Cd", "Cd", "S", "Cd", "S", "Cd", "S", "Cd", "S", "Cd", "S", "Cd", "S", "Cd", "S", "Cd", "S", "Cd", "S", "Cd", "S", "Cd", "S", "Cd", "S", "Cd", "S", "Cd", "S", "Cd", "S", "Cd", "S", "Cd", "S", "Cd", "S", "Cd", "S", "Cd", "S", "Cd", "S", "Cd", "S", "Cd", "S", "Cd", "S", "Cd", "Cd", "Cd", "S", "S", "S", "Na", "Na", "Na", "Na", "Cd", "S", "S", "S", "Na", "Na", "S", "S", "S", "Na", "Na", "Na", "Na", "Na", "Na", "Na", "Na", "Na", "Na", "Na", "Na", "Na", "Na", "Na", "Na"], "cartesian_positions_angstrom": [[-4.207, 3.763, -11.934], [-10.762, 5.591, -12.495], [-1.895, 5.198, -12.476], [-8.108, 0.922, -12.142], [-8.537, 3.833, -12.072], [-12.4, 3.545, -11.754], [-4.439, 5.892, -10.804], [-6.458, 3.194, -10.508], [-10.238, 2.957, -10.43], [-2.208, 0.224, -10.343], [-10.447, 0.443, -10.269], [-6.274, 0.561, -10.16], [-3.852, 2.284, -9.512], [-0.071, 5.308, -9.691], [-8.315, 5.492, -9.738], [-0.383, 1.962, -9.466], [-2.045, 3.939, -7.943], [-10.426, 4.065, -8.0], [-6.251, 4.136, -7.922], [-2.242, 6.451, -7.743], [-10.412, -0.048, -7.73], [-6.223, 6.683, -7.664], [-8.309, 3.379, -6.587], [-8.344, 0.807, -6.628], [-4.182, 3.452, -6.552], [-4.146, 0.848, -6.638], [-12.507, 3.333, -6.52], [-12.592, 0.732, -6.729], [-4.17, 0.003, -4.214], [-4.17, 4.226, -4.214], [-12.511, 0.003, -4.214], [-12.511, 4.226, -4.214], [-8.341, 0.003, -4.214], [-8.341, 4.226, -4.214], [-6.256, 3.392, -3.01], [-6.256, 0.837, -3.01], [-2.085, 3.392, -3.01], [-2.085, 0.837, -3.01], [-10.426, 3.392, -3.01], [-10.426, 0.837, -3.01], [-2.085, 0.003, -0.602], [-2.085, 4.226, -0.602], [-10.426, 0.003, -0.602], [-10.426, 4.226, -0.602], [-6.256, 0.003, -0.602], [-6.256, 4.226, -0.602], [-4.17, 3.392, 0.602], [-4.17, 0.837, 0.602], [-12.511, 3.392, 0.602], [-12.511, 0.837, 0.602], [-8.341, 3.392, 0.602], [-8.341, 0.837, 0.602], [-12.511, 0.003, 3.01], [-12.511, 4.226, 3.01], [-8.341, 0.003, 3.01], [-8.341, 4.226, 3.01], [-4.17, 0.003, 3.01], [-4.17, 4.226, 3.01], [-2.085, 3.392, 4.214], [-2.085, 0.837, 4.214], [-10.426, 3.392, 4.214], [-10.426, 0.837, 4.214], [-6.256, 3.392, 4.214], [-6.256, 0.837, 4.214], [-10.386, -0.031, 6.526], [-10.516, 4.121, 6.676], [-6.198, -0.003, 6.548], [-6.388, 4.181, 6.689], [-2.066, -0.011, 6.538], [-2.089, 4.177, 6.655], [-4.238, 3.321, 7.603], [-12.571, 3.012, 7.719], [-8.499, 3.122, 7.804], [-12.473, 0.476, 7.968], [-8.284, 0.559, 7.948], [-4.09, 0.744, 8.015], [-2.223, 5.607, 9.603], [-10.687, 5.211, 9.311], [-6.542, 5.479, 9.616], [-6.241, 2.019, 9.824], [-2.554, 2.164, 9.946], [-4.344, 3.919, 10.248], [-0.36, 3.634, 10.231], [-8.577, 3.675, 10.315], [-12.277, 0.95, 10.75], [-8.885, 0.962, 10.635], [-2.261, 0.627, 11.881], [-10.509, 6.603, 12.494], [-6.53, 0.425, 12.042], [-8.066, 5.127, 12.568], [-4.3, -1.061, 12.331], [-10.824, 3.91, 12.038], [-1.477, 3.159, 12.82], [-4.637, 2.245, 12.598], [-2.928, 4.731, 15.88], [-8.627, 1.671, 13.588], [-0.44, 6.582, 13.81], [-6.174, 6.955, 15.016], [-2.959, 1.46, 15.865], [-10.023, 5.898, 15.299], [0.783, 2.997, 15.834], [-6.546, 3.706, 16.008], [-4.544, 6.294, 19.114], [-8.713, 1.458, 17.798], [-13.043, 6.769, 17.888]]}, "structure_relaxed_in_r2scan": {"lattice_angstrom": [[0.0, 6.778, 0.0], [-12.511, 0.0, 0.0], [-2.431, 4.259, 31.618]], "species": ["S", "Na", "Na", "Na", "S", "S", "Cd", "Na", "Cd", "S", "S", "S", "Na", "Na", "Na", "Na", "S", "S", "S", "Cd", "Cd", "Cd", "Cd", "S", "Cd", "S", "Cd", "S", "Cd", "S", "Cd", "S", "Cd", "S", "Cd", "S", "Cd", "S", "Cd", "S", "Cd", "S", "Cd", "S", "Cd", "S", "Cd", "S", "Cd", "S", "Cd", "S", "Cd", "S", "Cd", "S", "Cd", "S", "Cd", "S", "Cd", "S", "Cd", "S", "Cd", "S", "Cd", "S", "Cd", "S", "Cd", "Cd", "Cd", "S", "S", "S", "Na", "Na", "Na", "Na", "Cd", "S", "S", "S", "Na", "Na", "S", "S", "S", "Na", "Na", "Na", "Na", "Na", "Na", "Na", "Na", "Na", "Na", "Na", "Na", "Na", "Na", "Na", "Na"], "cartesian_positions_angstrom": [[-4.219, 3.759, -11.971], [-10.796, 5.62, -12.561], [-1.875, 5.204, -12.602], [-8.005, 0.91, -12.328], [-8.533, 3.85, -12.091], [-12.396, 3.534, -11.754], [-4.43, 5.892, -10.847], [-6.47, 3.192, -10.531], [-10.228, 2.935, -10.484], [-2.213, 0.229, -10.348], [-10.468, 0.428, -10.259], [-6.285, 0.555, -10.178], [-3.833, 2.31, -9.58], [-0.081, 5.309, -9.74], [-8.339, 5.517, -9.807], [-0.383, 1.973, -9.51], [-2.043, 3.934, -7.952], [-10.422, 4.054, -8.017], [-6.246, 4.133, -7.941], [-2.236, 6.468, -7.777], [-10.417, -0.068, -7.741], [-6.231, 6.689, -7.697], [-8.309, 3.375, -6.618], [-8.344, 0.801, -6.614], [-4.175, 3.439, -6.575], [-4.157, 0.839, -6.628], [-12.493, 3.32, -6.542], [-12.599, 0.719, -6.712], [-4.17, 0.003, -4.214], [-4.17, 4.226, -4.214], [-12.511, 0.003, -4.214], [-12.511, 4.226, -4.214], [-8.341, 0.003, -4.214], [-8.341, 4.226, -4.214], [-6.256, 3.392, -3.01], [-6.256, 0.837, -3.01], [-2.085, 3.392, -3.01], [-2.085, 0.837, -3.01], [-10.426, 3.392, -3.01], [-10.426, 0.837, -3.01], [-2.085, 0.003, -0.602], [-2.085, 4.226, -0.602], [-10.426, 0.003, -0.602], [-10.426, 4.226, -0.602], [-6.256, 0.003, -0.602], [-6.256, 4.226, -0.602], [-4.17, 3.392, 0.602], [-4.17, 0.837, 0.602], [-12.511, 3.392, 0.602], [-12.511, 0.837, 0.602], [-8.341, 3.392, 0.602], [-8.341, 0.837, 0.602], [-12.511, 0.003, 3.01], [-12.511, 4.226, 3.01], [-8.341, 0.003, 3.01], [-8.341, 4.226, 3.01], [-4.17, 0.003, 3.01], [-4.17, 4.226, 3.01], [-2.085, 3.392, 4.214], [-2.085, 0.837, 4.214], [-10.426, 3.392, 4.214], [-10.426, 0.837, 4.214], [-6.256, 3.392, 4.214], [-6.256, 0.837, 4.214], [-10.391, -0.045, 6.553], [-10.524, 4.109, 6.67], [-6.184, -0.016, 6.577], [-6.4, 4.155, 6.673], [-2.064, 0.0, 6.573], [-2.087, 4.184, 6.638], [-4.236, 3.329, 7.631], [-12.583, 3.041, 7.772], [-8.495, 3.115, 7.823], [-12.47, 0.493, 7.991], [-8.3, 0.543, 7.975], [-4.108, 0.743, 8.001], [-2.232, 5.651, 9.659], [-10.659, 5.248, 9.376], [-6.544, 5.509, 9.658], [-6.225, 2.031, 9.868], [-2.547, 2.191, 9.975], [-4.354, 3.949, 10.247], [-0.344, 3.686, 10.258], [-8.576, 3.682, 10.317], [-12.282, 0.986, 10.784], [-8.874, 0.988, 10.66], [-2.265, 0.662, 11.904], [-10.498, 6.615, 12.456], [-6.528, 0.444, 12.065], [-8.03, 5.116, 12.601], [-4.286, -1.052, 12.396], [-10.837, 3.919, 12.105], [-1.479, 3.18, 12.887], [-4.64, 2.269, 12.667], [-2.914, 4.742, 15.882], [-8.635, 1.643, 13.629], [-0.436, 6.596, 13.81], [-6.088, 6.939, 15.054], [-2.94, 1.476, 15.854], [-10.057, 5.82, 15.266], [0.722, 2.938, 15.841], [-6.503, 3.712, 16.066], [-4.517, 6.261, 19.002], [-8.712, 1.392, 17.798], [-13.061, 6.773, 17.863]]}}], "notes_on_the_results": {"notes": ["in cells 1, 2, 3 and 4 the two interfaces together are rich in the semiconductor's anions, as the search could choose among a face's endings and add atoms; a real contact with fewer to draw on could have another barrier", "in cells 1 and 2 none of the contact's atoms is clear of the semiconductor's, so the Fermi level is the reacted layer's, which needn't be a metal", "the relaxation of cell 1 stopped before it had settled, so those values aren't a fully relaxed interface's", "at electron barriers under 0.18 eV the Fermi level is inside r²SCAN's own conduction band, whose electrons may hold the barrier up", "in all of its cells the two crystals have mixed, so the interface isn't abrupt: the barrier there is that of the mixed layer found, and not of the contact's own crystal and face, and the interface energy includes the heat of that reaction, as far as this thin cell and short search let it go", "the search could add or remove atoms at the chemical potentials given, as if from a reservoir, and the interface energy includes what that gained; had the two crystals been their only source, with pure elements left over, the same cells would give −1.84 J/m², or less if those elements reacted in turn", "in cells 1, 2, 3 and 4 the thin contact has sheared, changed its structure or lost its order, as most atoms in its middle have left its crystal's sites, and the interface energy includes what that gained", "the calculated gap is 0.2 to 0.4 eV narrower than the measured one"]}, "run_times": ["structure search with the learned potential PET-MAD, 6 runs (105 to 154 atoms): 360 to 1,296 s each on 16 vCPUs (AMD EPYC, Intel Xeon).", "r²SCAN relaxation in our DFT code, 4 runs (105 to 154 atoms): 308 to 1,208 s each on 16 vCPUs (AMD EPYC, Intel Xeon).", "r²SCAN single point in our DFT code (154 atoms): 1,189 s on 16 vCPUs (Intel Xeon).", "r²SCAN single point in our DFT code, 3 runs (105 to 147 atoms): 90 to 237 s each on 16 vCPUs (Intel Xeon)."]}